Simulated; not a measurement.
{"formula": "Sc2AgAu", "space_group": "Fm-3m", "property": "optical response and colour of a metal", "method": {"name": "r²SCAN", "program": "dft", "known_error": "In our tests on 21 metals, its reflectance near 633 nm missed the measured one by 4 percentage points in the median, but by 19 to 28 in copper, TiN and AuAl₂, and in an earlier test by 38 in VN."}, "notes": ["The spectrum is that of independent particles, without local fields or spin–orbit coupling. The free electrons' damping isn't calculated, but taken as 0.1 eV. The transitions between bands are smeared by 0.1 eV, and their lifetimes, which would smooth peaks and dips, are left out.", "A reflectance is a flat surface's at normal incidence, and the colour is that of its mirror reflection in daylight. They and ε are means over polarisations. The film is free-standing and has that mean ε, and the sunlight is AM1.5G. The sphere is far smaller than the wavelength, and a value for a range is a mean over photon energy. The dip is the lowest clear local minimum from 390 to 750 nm, and its place is only rough.", "r²SCAN puts the filled d bands of Ag and Au too high, so any transitions from them begin too low, in a true metal by some tenths of an eV.", "The lowest plasmon is taken as the first energy at which ε₁ rises through zero with an ε₂ under 2, or under 5 if that zero is sharp. The strongest peak of energy loss can lie far higher. Over 8 eV ε₁ often grazes zero, so the plasmon can be many eV wide, and another zero could have counted. Its energy hasn't been tested against measurement."], "structure": {"cell": {"a": 6.789}, "sites": [["Sc", "8c", 0.25, 0.25, 0.25], ["Ag", "4a", 0, 0, 0], ["Au", "4b", 0.5, 0.5, 0.5]], "relaxed_in": "r²SCAN", "starting_structure": "a calculated one from the Open Quantum Materials Database"}, "values": {"unscreened_plasma_energy_of_free_electrons_eV": 4.78, "lowest_plasmon_eV": 11.24, "interband_onset_eV": null, "reflectance_percent": {"450 nm": 33, "550 nm": 27, "633 nm": 44, "650 nm": 48}, "permittivity_at_633_nm": {"ε1": -2.2, "ε2": 5.4}, "dip_in_reflectance": {"wavelength_nm": 530, "reflectance_percent": 26}, "interband_ε2": {"0.5 eV": 75, "0.75 eV": 21, "1 eV": 8.9, "1.25 eV": 5.9, "1.5 eV": 6.9, "2 eV": 4.9, "3 eV": 8.1, "5 eV": 6.4}, "plasmonic_quality_−ε1/ε2_at_633_nm": 0.42, "colour_CIELAB": {"L*": 62, "a*": 15, "b*": -3, "C*": 15}, "sunlight_absorbed_by_an_opaque_piece_percent": 42, "daylight_through_a_10_nm_film_percent": 58, "absorption_of_a_small_sphere_in_water_um2_per_um3": {"400 to 700 nm": 26, "700 to 1350 nm": 11}, "mean_interband_ε2_from_800_to_2500_nm": 16}, "ground_state": {"method": "r²SCAN", "program": "dft", "energy_above_hull_meV_per_atom": 14, "magnetic_order": "none"}, "notes_on_the_results": {"notes": ["The mean ε₁ first rises through zero at 2.13 eV, but with an ε₂ of 5.1 that is too damped to count as a plasmon. The lowest zero that is sharp, or has little loss, is the plasmon at 11.24 eV.", "Up to 8 eV, the mean ε₂ of the transitions between bands has local peaks of 8.3 at 2.9 eV and 15 at 6.1 eV. It is already over 1 at 0.3 eV, the lowest energy that is looked at, so no onset is given. A clear window, in which it stays under 1 just above the plasmon, is looked for only where the plasmon lies under 5 eV.", "Between 0.5 and 5 eV, a small sphere of it in water absorbs with its most prominent peak at 1.96 eV, where its cross-section for each volume is 37 μm² per μm³ and ε is −2.2 + 5.4i. The sphere's plasmon needs ε₁ near −3.5 and a small ε₂."]}, "run_times": {"this_property": ["r²SCAN single point with independent-particle optics (4 atoms, 9×9×9 k-mesh, 65 bands, k·p interpolation between the k-points): 25 s on 4 vCPUs (AMD EPYC)."]}}